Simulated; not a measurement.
{"film": "Ir", "face": "Ir(100)", "precursor": "Ir(C2H4)2(acac)", "co_reactants": ["SiH4"], "abbreviations": {"Hacac": "acetylacetone (enol), C5H8O2", "acac": "acetylacetonate, C5H7O2"}, "about": "A calculated cycle of thermal atomic layer deposition (ALD), in growth on one face of the film itself, so it says nothing of nucleation on another material. Its values are calculated, and use a measurement only where they say so. The precursor and the process may never have been tried, and volatility wasn't calculated. * marks an adsorbed species, (g) a gas and (s) a solid. Formulas show which atoms are joined, and no multiple bonds.", "caveat": "In rev-vdW-DF2's tests of this slab with Cl, CO and an adatom, a finer k-mesh than the energies' moved an energy of adsorption by up to 0.009 eV (0.5%), a wider cell (where the site was the same) by 0.02 eV (0.9%), and more held layers by 0.06 eV (3.3%), where the percentages are of those energies' mean size. This face is as it was cut. A real clean Ir(100) takes on a denser, nearly hexagonal top layer, which many adsorbates undo, and which wasn't calculated.", "series": ["Thermal ALD on Ir(100) with SiH4, in which the metal's precursor changes", "Thermal ALD on Ir(100) from Ir(C2H4)2(acac), in which the co-reactant changes", "Thermal ALD from Ir(C2H4)2(acac) and SiH4, in which the film or its face changes"], "conditions": "Ir(C2H4)2(acac) at 10 Pa for 2 s, then SiH4 at 100 Pa for 10 s, each followed by 5 s in vacuum.", "method": {"slab": "The slab was cut from the crystal at rev-vdW-DF2's lattice (a = 3.859 Å), and is 7.7 Å thick, with its lowest 60% of atoms held. In rev-vdW-DF2 its surface energy is 22% above that of the lowest face that was tried, (111).", "dft": "Plane-wave PAW DFT in our DFT code. Each adsorbed fragment and each step was calculated alone on a slab about 11 to 14 Å wide. Learned potentials proposed poses and paths, and rev-vdW-DF2 gave the structures and the adsorbates' harmonic vibrations. r²SCAN+rVV10, optB88-vdW and RPBE are single points on those. optB88-vdW is close kin to rev-vdW-DF2, so their agreement shows little. RPBE has no dispersion, and can leave a molecule unbound on those structures, which acts as a false barrier to its landing, so its kinetics means little for bulky precursors.", "network": "The steps were listed by rule: the loss of each ligand, the scissions of small fragments, chosen transfers of H and of ligands, and the ways to volatile products. A step outside that list may be faster. A metal complex or silane that any of our cycles doses is taken only in the pose in which it lands, even where a step makes it on the face. Some have a form that is lower by 0.2 to about 2 eV, so such a step can be far too slow. A larger ligand breaks down only by the one or two routes that a rough search with the learned potential PET-MAD found easiest, and takes H in one order. That choice matters: for one Ru precursor, adding other cycles' carbon fragments cut the growth 7 to 600 times, and the precursor's own deposition thousands of times.", "rates": "Harmonic transition-state theory, on the adsorbates' own modes less a saddle's lowest, with those under 50 cm⁻¹ raised to that, and ideal gases with their full entropy. There's no tunnelling, and equivalent paths count once. Diffusion and a molecule's landing in its adsorbed state are assumed to have no barrier. An atom joins or leaves a solid, with no barrier, as a bare adatom. On a flat face a lone one usually lies well above the solid, so the last ligand may leave more easily at a real step or island. A metal atom can also do so with one of the face's O, as at a kink, and in a further run with one halogen. Either can give etching, which may or may not be real. Where DFT's layers of a compound film's own elements, or of Al or Zn, gather into islands, atoms also pass straight between those and the solids, which can speed etching as well as growth, though a step's values are a lone adatom's. Other atoms first have to leave theirs.", "simulation": "Our own mean-field rate equations, with 15 sites a nm² and nothing fitted to measurements, ran from the clean face for up to 100 cycles. Residues can go on building up for thousands, so even a growth that isn't marked as still changing may later fall, or stop. By-products never return, one with a metal, Si or B but no C or H leaves no faster than its vapour pressure in that functional allows (where it isn't also a reactant, and the calculated solids and 100 Pa of O2 can make it up; RPBE's is often many powers of ten above the others', and can give false etching), and the face keeps its structure. In a cycle, residues stay on top and block the face, and a solid that their chemical potentials favour is only noted. The precursor was also run by itself, on the steps that all its cycles on this face share, and once more with its metal's carbides, nitrides, oxides and phosphides free to grow and one atomic layer of the film within reach. Any carbon of its own can also become graphite, with no barrier, in a third such run, and in no other. In those three its own O, and its N except on a nitride, are crowded as its other fragments are. No other solid has a surface of its own, so the model can miss the growth of an oxide that ends a real window. The cycles ended sooner only where they repeated exactly, or were very slow to integrate. Any others are marked as still changing if their deposit varied by over 5% plus 0.005 atoms a nm² in the last 30, unless they swing. A swing's mean can depend on the time steps. Si or B that nothing takes up stays adsorbed, so its dose limits itself by assumption. Bare foreign adatoms that are under 1e-20 a site name no solid, unless the face also holds islands of them, or bare carbon chains.", "crowding": "A fragment's binding weakens as in DFT's layers of it, or of one with the same two or more atoms other than H, and steeply beyond the densest, which a small cell can make too sharp for a large ligand. Any other, and NH3, is raised by the layer's spreading pressure times its van der Waals footprint, and if it's volatile by at most its binding. Any attraction in DFT's layers is left out, unless single atoms gather into islands. A gas with a calculated vapour pressure counts as volatile above 1e-4 Pa, a sharp switch that can itself start or stop the growth. Only this cycle's own layers lend their curves, so another cycle on this face may crowd the same fragment differently. A molecule that may lie on top of the layer takes almost no room, so one that evaporates slowly can pile up past a layer. A metal complex's saddle is raised as its reactants are, and any other by the mean of its two sides. There are no hydrogen bonds between unlike species, so NH3 and H2O are hindered too much. In 5678 of our rev-vdW-DF2 calculations of a fragment or a saddle in a layer of another, made after this rule was chosen, the mean rise was 0.52 eV, and 0.80 eV by this rule, whose mean error was 0.50 eV (77% of the rises' mean size). 40% of those layers were of O, CO, Cl or F, and 75% on pure metals. A full layer can jam, since a step's products need their whole size in it, which can give a false lack of growth. Growth can be very sensitive to those sizes: making one residue 7% smaller cut one cycle's a hundredfold, and giving fragments that differ only in H their own sizes, in place of one, moved some onsets by over 200 K, in several functionals alike. The model also assumes that H crowds only H, that bare metal atoms crowd only each other, that a co-reactant's own O, N, halogen, Si, B, Al or Zn species crowd only each other (but for O beside a halide or oxide precursor), and that all the rest crowd each other. In DFT's layers those groups do crowd each other. The assumption stands in for a real layer's defects and for reactions on top of it, so the groups' amounts can add up to more than a real face holds. One further run has a single group. Where a layer was calculated in two cells, and its lone fragment binds more strongly in the wider one than in the narrower, that gain is left out, as is any smaller repulsion."}, "checks_against_measurements": ["This model missed our pass mark against published processes (70% of each outcome right, and temperatures within 50 K, better than guessing their median and 75% in order). So did an earlier version, whose cases guided its changes. It ran at its own doses, on flat faces, and is fitted to no case, but wasn't built blind to any. Growth counted, self-limited or not, at any temperature that the paper tried, unless one foreign solid stayed favoured. The figures are rev-vdW-DF2's. Its new cases are too few for a pass. Of 6 processes that grew the metal, it grew it in 3, but all of those are just old cases with one more dose. In 6 that grew an oxide or a nitride, it grew no metal, but nothing else either. For 7 precursors, its temperatures of decomposition were a mean 219 K from the published ones (42% of the absolute temperature; +162 K with its sign), or 120 K (23%; +40 K) if their carbon can become graphite, against 85 K for guessing their median. Many of the published ones are only upper bounds, and one is disputed. On the old cases, which are no test of the changes, it grew the metal in 19 of the 24 that did (RPBE in 4, and rev-vdW-DF2 in 2 if every adsorbate crowds every other), and wrongly in 3 of the 11 that didn't. It was off by 78 K (16%; +58 K) in 18 lowest reported temperatures of growth, against 47 K for guessing, and by 267 K (50%; +255 K) in 8 of decomposition, or 126 K (24%; +37 K) with graphite, against 86 K. Temperatures outside 50 to 650 °C count as those ends, and without graphite 9 of the 15 precursors didn't decompose below 650 °C. Most of the processes that grew the metal burn the ligands of Ru, Rh or Ir, and none confirms the model's growth from a chloride, or of a silicide or an aluminide.", "The model also missed our pass mark on published processes for Co, Cu, Ni, Pt, W and four nitrides, with no silicide or aluminide among them. They were listed beforehand, but the model was then changed after runs on closely related cycles, and a few weren't calculated. In rev-vdW-DF2 it grew the metal in 13 of 15 that did (7 if every adsorbate crowds every other, and 4 in RPBE), though two of those were only a Cu precursor's own decomposition. The count stayed at 13 until more of nitrogen's steps were added, which made it 14, but that came after these results had been seen, so the gain is no test. It grew the metal in just 2 of 12 more that had been set aside as poorer tests. It grew a conducting nitride in 2 of 10 that did, and only from 450 °C. Of 28 that gave an oxide, another nitride or nothing, it wrongly grew the conductor in 11 (4 with that crowding), and nothing in 14. With O₂ or O₃ as the only co-reactant, all 12 processes of Co, Cu, Ni and W really gave oxides, but it gave the metal in 7. It was off by a mean 122 K (23% of the absolute temperature; +89 K with its sign) in 11 lowest reported temperatures of growth, most of all on the nitrides, against 79 K for guessing their median. In 11 temperatures of decomposition, many only bounds and none on Cu or Ni, it was off by 264 K (51%; +264 K), or 135 K (26%; +84 K) with graphite, against 66 K. Those figures count as 650 °C the 2 that didn't grow below that, and the 7 that didn't decompose (1 with graphite).", "Against the tabulated enthalpies of 26 whole reactions of 12 precursors (halides, carbonyls and RuO₄), for each molecule of precursor, the mean absolute error was 1.57 eV (47% of the mean size) in rev-vdW-DF2, 1.59 (47%) in r²SCAN+rVV10, 1.94 (57%) in optB88-vdW and 1.76 (52%) in RPBE. Every one was too far uphill in every method, so the methods' spread doesn't show this error. VASP repeated three of them in all but RPBE, and was a further 0.05 to 0.36 eV uphill (2% to 13% of the error). In rev-vdW-DF2, 93 differences between them of over 0.3 eV (5.1 on average) were 15% off, and 95% had the right sign. So rev-vdW-DF2 missed our pass mark (0.5 eV and 15%). For 3 that burn two precursors' ligands, the mean absolute error was 5.53 eV (8.9% of the mean size) in rev-vdW-DF2, 4.46 (7.1%) in r²SCAN+rVV10, 5.67 (9.1%) in optB88-vdW and 4.88 (7.8%) in RPBE. So rev-vdW-DF2 missed our pass mark (the same).", "Against 15 barriers of small molecules on Ru, Rh, Ir and NiAl, derived from measurements (three are those of functionals that match molecular beams, one of them RPBE), the mean absolute error was 0.41 eV (46% of the mean size) in rev-vdW-DF2, 0.50 (55%) in r²SCAN+rVV10, 0.35 (39%) in optB88-vdW and 0.16 (18%) in RPBE. On average rev-vdW-DF2 put the 7 from the gas 0.56 eV (77%) too low, the 5 splittings on the surface 0.29 eV (31%) too low and the 3 recombinations 0.28 eV (22%) too high. In rev-vdW-DF2, 29 differences between them of over 0.2 eV (0.87 on average) were 58% off, and 86% had the right sign. So rev-vdW-DF2 missed our pass mark (0.2 eV and 25%, with differences under 50% off and 85% right in sign). RPBE met it. Trends between faces are barely tested. No measured case had a halogen, a precursor or a large ligand, or was on Mo or a silicide.", "Against 9 binding energies of H, O and small molecules on Ru, Rh and Ir, derived from measurements, the mean absolute error was 0.33 eV (29% of the mean size) in rev-vdW-DF2, 0.49 (43%) in r²SCAN+rVV10, 0.33 (29%) in optB88-vdW and 0.29 (25%) in RPBE. In rev-vdW-DF2, all of them were too strong. RPBE's error is mostly that of NH₃ and two alkanes, which it binds too weakly or not at all. In rev-vdW-DF2, 7 differences between them of over 0.2 eV (0.61 on average) were 25% off, and 100% had the right sign. So rev-vdW-DF2 missed our pass mark (0.2 eV and 25%, with differences under 50% off and 85% right in sign). Trends between faces are barely tested. No measured case had a halogen, a precursor or a large ligand, or was on Mo or a compound."], "this_network": {"fragments": 79, "steps": {"with a saddle": 102, "with no saddle on their lowest proposed path": 5, "with an estimated top": 2, "dropped, since a fragment of theirs falls apart by itself": 3, "left out for want of a value": 1}, "layers": 14, "left_out": ["C2H5* → CH3* + CH2*"]}, "how_steps_are_given": "Each functional's list is the reaction energy and the barrier (electronic, in eV), and log10 of the rate constant per second at 200, 300 and 400 °C. All are for the bare face, and count from reactants that lie apart, so crowding changes them. A rate is the constant times each reactant's coverage, and a landing's is for one site at its dose's pressure. The bonds and the prefactor are rev-vdW-DF2's, and the prefactor goes with the electronic barrier at 300 °C. The lists of fastest steps rank only scissions, chosen transfers and desorption, and not additions or most other reverse steps, which may be faster.", "cycle": {"simulation": "rev-vdW-DF2's at 400 °C", "outcome": "no growth of Ir, with solid Si favoured", "route": "A closed route for one unit of film, which doesn't run at any useful rate. It's pieced together from the commonest steps in any of that simulation's cycles, with a preference for taking up a co-reactant and for ordinary by-products. On balance this route takes up no SiH4.", "net": {"reaction": "Ir(C2H4)2(acac)(g) → Ir(s) + C2H4(g) + 5/2 C2H2(g) + 2 CO(g) + 3 H2(g)", "electronic energy, and free energy at 200, 300 and 400 °C with each gas at 1 bar, in eV": {"rev-vdW-DF2": [8.6, 2.3, 1.2, 0.1], "r²SCAN+rVV10": [9.4, 3.1, 2.01, 0.9], "optB88-vdW": [8.41, 2.11, 1.01, -0.09], "RPBE": [7.53, 1.23, 0.13, -0.97]}, "agreement": "The functionals agree on the sign at 300 °C, where they differ by up to 1.88 eV, or 173% of its mean size.", "by_other_methods": {"about": "Enthalpy at 298 K, partly from measurement. The gases and the solid's free atoms are in each method, in Gaussians, with rev-vdW-DF2's vibrations. The atoms condense by their elements' measured enthalpies of sublimation (CRC Handbook, 2000), and a compound forms from its elements in rev-vdW-DF2. It has no spin–orbit coupling, whose lowering of a heavy atom would put deposition further downhill. No rate or simulation uses it. Against the tabulated enthalpies of 12 reductions of gaseous halides and oxides by H₂, the mean absolute error was 0.46 eV (20% of the mean size) in ωB97M-V, 0.55 (23%) in ωB97M(2) and 0.35 (15%) in CCSD(T). So ωB97M-V missed our pass mark (0.5 eV and 15%). On the 26 reactions by which the slabs' methods were checked, the mean absolute error was 0.72 eV (21% of the mean size) in ωB97M-V, 0.85 (25%) in ωB97M(2) and 0.32 (9.4%) in CCSD(T). On the 3 that burn ligands, the mean absolute error was 1.68 eV (2.7% of the mean size) in ωB97M-V, 1.68 (2.7%) in ωB97M(2) and 0.32 (2.1%) in CCSD(T) (on the 1 that gave a value). No scored case had Rh or Ir.", "enthalpy_at_25_°C_eV": {"CCSD(T)": 6.79, "ωB97M-V": 6.96, "ωB97M(2)": 7.51}}}, "doses": [{"dose": "Ir(C2H4)2(acac)", "sum": "Ir(C2H4)2(acac)(g) → Ir(s) + C2H4(g) + 5/2 C2H2(g) + 2 CO(g) + 3 H2(g)", "steps": [{"step": "Ir(C2H4)2(acac)(g) → Ir(C2H4)2(acac)*", "rev-vdW-DF2": [-3.59, 0.0, 3.6, 3.6, 3.6], "r²SCAN+rVV10": [-4.29, 0.0, 3.6, 3.6, 3.6], "optB88-vdW": [-3.46, 0.0, 3.6, 3.6, 3.6], "RPBE": [-0.67, 0.0, 3.6, 2.8, 1.9]}, {"step": "Ir(C2H4)2(acac)* → Ir(CH2CH)(C2H4)(acac)* + H*, with no saddle by assumption", "note": "Many starts of Ir(C2H4)2(acac)* fell apart as they relaxed on the learned potential PET-MAD, so the simulation lets it split and rejoin with no saddle, beside any path that has one. DFT didn't test that.", "reaction_energy_eV": {"rev-vdW-DF2": -1.26, "r²SCAN+rVV10": -1.39, "optB88-vdW": -1.16, "RPBE": -1.19}}, {"step": "Ir(CH2CH)(C2H4)(acac)* → Ir(CH2CH)(acac)* + C2H4*", "note": "Its top is the highest of several saddles.", "rev-vdW-DF2": [-0.13, 6.9, 7.9, 8.7], "r²SCAN+rVV10": [-0.19, 0.64, 6.2, 7.4, 8.2], "optB88-vdW": [-0.1, 0.53, 7.3, 8.3, 9.0], "RPBE": [-0.11, 0.64, 6.1, 7.3, 8.1], "bonds_at_the_saddle": "Ir–C 2.13 Å", "log10_prefactor": 13.0}, {"step": "Ir(CH2CH)(acac)* → Ir(acac)* + CH2CH*", "rev-vdW-DF2": [-0.27, 0.72, 7.0, 8.3, 9.2], "r²SCAN+rVV10": [-0.29, 0.78, 6.4, 7.8, 8.8], "optB88-vdW": [-0.19, 0.69, 7.3, 8.6, 9.4], "RPBE": [-0.1, 0.55, 8.9, 9.8, 10.5], "bonds_at_the_saddle": "Ir–C 2.45 Å", "log10_prefactor": 14.7}, {"step": "Ir(acac)* → Ir(CH3C(O)CHC(CH2)O)* + H*", "rev-vdW-DF2": [-0.5, 0.59, 7.9, 8.8, 9.4], "r²SCAN+rVV10": [-0.65, 8.1, 9.0, 9.5], "optB88-vdW": [-0.48, 0.68, 7.0, 8.0, 8.7], "RPBE": [-0.4, 0.7, 6.7, 7.8, 8.6], "bonds_at_the_saddle": "C–H 1.44 Å", "log10_prefactor": 14.0}, {"step": "Ir(CH3C(O)CHC(CH2)O)* → Ir* + CH3C(O)CHC(CH2)O*", "rev-vdW-DF2": [0.03, 0.71, 5.3, 6.6, 7.5], "r²SCAN+rVV10": [0.0, 0.73, 5.0, 6.3, 7.3], "optB88-vdW": [0.08, 0.69, 5.4, 6.7, 7.6], "RPBE": [0.24, 0.73, 5.0, 6.3, 7.3], "bonds_at_the_saddle": "Ir–O 3.24 Å", "log10_prefactor": 12.8}, {"step": "CH3C(O)CHC(CH2)O* → CH2C(O)CHC(CH2)O* + H*", "rev-vdW-DF2": [-0.48, 0.58, 8.0, 8.9, 9.6], "r²SCAN+rVV10": [-0.62, 0.52, 8.6, 9.4, 10.0], "optB88-vdW": [-0.43, 0.65, 7.3, 8.4, 9.1], "RPBE": [-0.36, 0.66, 7.2, 8.2, 9.0], "bonds_at_the_saddle": "C–H 1.30 Å", "log10_prefactor": 14.1}, {"step": "CH2C(O)CHC(CH2)O* → CH2C(O)CHC(CH)O* + H*", "rev-vdW-DF2": [-0.07, 0.61, 7.9, 8.8, 9.5], "r²SCAN+rVV10": [-0.11, 0.63, 7.7, 8.7, 9.4], "optB88-vdW": [0.02, 0.7, 6.9, 8.0, 8.8], "RPBE": [-0.08, 0.6, 8.0, 8.9, 9.5], "bonds_at_the_saddle": "C–H 1.48 Å", "log10_prefactor": 14.2}, {"step": "CH2C(O)CHC(CH)O* → CHC(O)CHC(CH)O* + H*", "rev-vdW-DF2": [-0.12, 0.56, 8.4, 9.2, 9.8], "r²SCAN+rVV10": [-0.15, 0.59, 8.1, 9.0, 9.6], "optB88-vdW": [-0.04, 0.66, 7.4, 8.4, 9.1], "RPBE": [-0.14, 0.55, 8.6, 9.4, 9.9], "bonds_at_the_saddle": "C–H 1.48 Å", "log10_prefactor": 14.2}, {"step": "CHC(O)CHC(CH)O* → CHC(O)CC(CH)O* + H*", "note": "Its lowest proposed path had no saddle. Any further barrier is the height of a pose on that path over the lowest one.", "rev-vdW-DF2": [-0.39, 9.4, 10.3, 10.9], "r²SCAN+rVV10": [-0.35, 0.65, 8.4, 9.5, 10.3], "optB88-vdW": [-0.41, 0.55, 9.5, 10.4, 11.0], "RPBE": [-0.75, 0.19, 13.0, 13.1, 13.1], "log10_prefactor": 15.2}, {"step": "CHC(O)CC(CH)O* → CHC(O)CCO* + CH*", "rev-vdW-DF2": [-0.16, 0.84, 5.0, 6.5, 7.6], "r²SCAN+rVV10": [-0.24, 0.83, 5.1, 6.6, 7.6], "optB88-vdW": [-0.07, 0.82, 5.2, 6.7, 7.7], "RPBE": [-0.16, 0.84, 4.9, 6.5, 7.5], "bonds_at_the_saddle": "C–C 2.19 Å", "log10_prefactor": 13.9}, {"step": "CHC(O)CCO* → CHC(C)O* + CO*", "rev-vdW-DF2": [-0.79, 0.41, 9.1, 9.9, 10.4], "r²SCAN+rVV10": [-0.94, 0.37, 9.5, 10.2, 10.7], "optB88-vdW": [-0.84, 0.41, 9.2, 9.9, 10.4], "RPBE": [-0.95, 0.41, 9.1, 9.8, 10.4], "bonds_at_the_saddle": "C–C 1.88 Å", "log10_prefactor": 13.5}, {"step": "CHC(C)O* → CCO* + CH*", "rev-vdW-DF2": [-1.02, 0.78, 5.9, 7.3, 8.3], "r²SCAN+rVV10": [-1.13, 0.82, 5.5, 7.0, 8.0], "optB88-vdW": [-0.9, 0.75, 6.2, 7.6, 8.5], "RPBE": [-0.99, 0.79, 5.8, 7.2, 8.2], "bonds_at_the_saddle": "C–C 2.17 Å", "log10_prefactor": 14.2}, {"step": "C2H4* → C2H4(g)", "rev-vdW-DF2": [1.68, 1.68, -0.7, 2.3, 4.4], "r²SCAN+rVV10": [1.92, 1.92, -3.2, 0.2, 2.6], "optB88-vdW": [1.63, 1.63, -0.1, 2.8, 4.8], "RPBE": [0.92, 0.92, 7.4, 9.0, 10.1], "log10_prefactor": 17.1}, {"step": "CH2CH* → C2H2* + H*", "rev-vdW-DF2": [-0.76, 0.27, 10.6, 11.0, 11.4], "r²SCAN+rVV10": [-0.83, 0.22, 11.0, 11.4, 11.7], "optB88-vdW": [-0.77, 0.27, 10.5, 11.0, 11.3], "RPBE": [-0.74, 0.26, 10.6, 11.1, 11.4], "bonds_at_the_saddle": "C–H 1.44 Å", "log10_prefactor": 13.4}, {"step": "CCO* → CO* + C*", "rev-vdW-DF2": [-0.96, 0.61, 6.7, 7.8, 8.5], "r²SCAN+rVV10": [-1.12, 0.61, 6.7, 7.8, 8.5], "optB88-vdW": [-0.95, 0.65, 6.3, 7.4, 8.2], "RPBE": [-1.0, 0.6, 6.8, 7.8, 8.5], "bonds_at_the_saddle": "C–C 1.79 Å", "log10_prefactor": 13.1}, {"step": "CO* → CO(g)", "times": "2", "rev-vdW-DF2": [2.24, 2.24, -7.5, -3.5, -0.7], "r²SCAN+rVV10": [2.48, 2.48, -10.0, -5.6, -2.5], "optB88-vdW": [2.2, 2.2, -7.1, -3.2, -0.4], "RPBE": [1.87, 1.87, -3.6, -0.3, 2.0], "log10_prefactor": 16.2}, {"step": "CH* → C* + H*", "times": "2", "rev-vdW-DF2": [0.09, 1.03, 3.5, 5.2, 6.5], "r²SCAN+rVV10": [0.01, 1.06, 3.3, 5.0, 6.3], "optB88-vdW": [0.13, 1.09, 2.9, 4.8, 6.1], "RPBE": [0.14, 1.08, 3.0, 4.8, 6.1], "bonds_at_the_saddle": "C–H 1.46 Å", "log10_prefactor": 14.3}, {"step": "2 C* → C2*", "times": "3/2", "rev-vdW-DF2": [1.23, 2.39, -12.5, -8.1, -4.9], "r²SCAN+rVV10": [1.4, 2.52, -14.0, -9.3, -5.9], "optB88-vdW": [1.07, 2.22, -10.7, -6.5, -3.6], "RPBE": [1.23, 2.37, -12.3, -7.9, -4.8], "bonds_at_the_saddle": "C–C 2.08 Å", "log10_prefactor": 12.9}, {"step": "C2* + H* → CHC*", "times": "3/2", "rev-vdW-DF2": [-0.73, 0.61, 6.5, 7.7, 8.5], "r²SCAN+rVV10": [-0.7, 0.67, 5.8, 7.1, 8.0], "optB88-vdW": [-0.73, 0.62, 6.4, 7.6, 8.4], "RPBE": [-0.8, 0.6, 6.6, 7.7, 8.5], "bonds_at_the_saddle": "C–H 1.58 Å", "log10_prefactor": 13.0}, {"step": "CHC* + H* → C2H2*", "times": "3/2", "rev-vdW-DF2": [-0.21, 0.73, 5.1, 6.5, 7.4], "r²SCAN+rVV10": [-0.11, 0.81, 4.2, 5.8, 6.8], "optB88-vdW": [-0.27, 0.73, 5.1, 6.5, 7.4], "RPBE": [-0.26, 0.72, 5.2, 6.6, 7.5], "bonds_at_the_saddle": "C–H 1.47 Å", "log10_prefactor": 12.9}, {"step": "C2H2* → C2H2(g)", "times": "5/2", "rev-vdW-DF2": [3.71, 3.71, -21.8, -15.0, -10.3], "r²SCAN+rVV10": [4.03, 4.03, -25.2, -17.8, -12.7], "optB88-vdW": [3.55, 3.55, -20.1, -13.6, -9.0], "RPBE": [2.96, 2.96, -13.8, -8.4, -4.6], "log10_prefactor": 17.6}, {"step": "2 H* → H2*, with no saddle by assumption", "times": "3", "note": "Many starts of H2* fell apart as they relaxed on the learned potential PET-MAD, so the simulation lets it split and rejoin with no saddle, beside any path that has one. DFT didn't test that.", "reaction_energy_eV": {"rev-vdW-DF2": 1.24, "r²SCAN+rVV10": 1.51, "optB88-vdW": 1.13, "RPBE": 1.04}}, {"step": "H2* → H2(g)", "times": "3", "rev-vdW-DF2": [0.05, 0.05, 11.7, 11.6, 11.6], "r²SCAN+rVV10": [0.07, 0.07, 11.5, 11.5, 11.4], "optB88-vdW": [0.06, 0.06, 11.5, 11.5, 11.5], "RPBE": [-0.03, 0.0, 12.6, 12.3, 12.2], "log10_prefactor": 12.1}, {"step": "Ir* → Ir(s)", "reaction_energy_eV": {"rev-vdW-DF2": -0.85, "r²SCAN+rVV10": -0.91, "optB88-vdW": -0.74, "RPBE": -0.7}}]}]}, "competing_reactions": {"fastest_steps_of_each_reactant_and_ligand": {"Ir(C2H4)2(acac)*": [{"step": "Ir(C2H4)2(acac)* → Ir(CH2CH)(C2H4)(acac)* + H*, with no saddle by assumption", "values": "as above"}, {"step": "Ir(C2H4)2(acac)* → Ir(C2H4)(acac)* + C2H4*", "rev-vdW-DF2": [-1.24, 0.16, 11.7, 12.0, 12.2], "r²SCAN+rVV10": [-1.31, 0.19, 11.3, 11.7, 12.0], "optB88-vdW": [-1.21, 0.15, 11.8, 12.1, 12.3], "RPBE": [-1.39, 0.16, 11.7, 12.0, 12.2], "bonds_at_the_saddle": "Ir–C 2.31 Å", "log10_prefactor": 13.4}, {"step": "Ir(C2H4)2(acac)* → Ir(C2H4)2* + acac*", "note": "Its top is the highest of several saddles.", "rev-vdW-DF2": [-1.17, 0.28, 10.8, 11.3, 11.6], "r²SCAN+rVV10": [-1.24, 0.29, 10.7, 11.2, 11.5], "optB88-vdW": [-1.1, 0.28, 10.9, 11.3, 11.7], "RPBE": [-1.34, 0.21, 11.5, 11.9, 12.1], "bonds_at_the_saddle": "Ir–O 2.42 Å", "log10_prefactor": 13.7}, {"step": "Ir(C2H4)2(acac)* → Ir(C2H4)2(acac)(g)", "rev-vdW-DF2": [3.59, 3.59, -18.5, -11.7, -7.1], "r²SCAN+rVV10": [4.29, 4.29, -25.9, -17.9, -12.3], "optB88-vdW": [3.46, 3.46, -17.1, -10.6, -6.1], "RPBE": [0.67, 0.67, 12.6, 13.1, 13.1], "log10_prefactor": 19.8}], "C2H4*": [{"step": "C2H4* → CH2CH* + H*", "rev-vdW-DF2": [-0.41, 0.29, 11.2, 11.4, 11.5], "r²SCAN+rVV10": [0.18, 12.3, 12.3, 12.3], "optB88-vdW": [-0.24, 0.45, 9.4, 10.0, 10.3], "RPBE": [-0.2, 0.47, 9.2, 9.8, 10.2], "bonds_at_the_saddle": "C–H 1.47 Å", "log10_prefactor": 13.9}, {"step": "C2H4* → 2 CH2*", "rev-vdW-DF2": [-0.02, 1.13, 1.7, 3.7, 5.1], "r²SCAN+rVV10": [-0.1, 1.11, 2.0, 3.9, 5.3], "optB88-vdW": [0.02, 1.21, 1.0, 3.1, 4.6], "RPBE": [0.04, 1.25, 0.5, 2.7, 4.2], "bonds_at_the_saddle": "C–C 1.98 Å", "log10_prefactor": 13.7}, {"step": "C2H4* → C2H4(g)", "values": "as above"}], "acac*": [{"step": "acac* → CH3C(CH)O* + CH3CO*", "rev-vdW-DF2": [-0.74, 0.41, 9.0, 9.8, 10.3], "r²SCAN+rVV10": [-0.91, 0.4, 9.1, 9.8, 10.4], "optB88-vdW": [-0.71, 0.41, 9.0, 9.7, 10.3], "RPBE": [-0.7, 0.35, 9.7, 10.3, 10.8], "bonds_at_the_saddle": "C–C 1.95 Å", "log10_prefactor": 13.4}, {"step": "acac* → CH3C(O)CHC(CH2)O* + H*", "rev-vdW-DF2": [-0.56, 0.52, 7.8, 8.6, 9.1], "r²SCAN+rVV10": [-0.78, 0.38, 9.3, 9.8, 10.2], "optB88-vdW": [-0.48, 0.62, 6.8, 7.7, 8.4], "RPBE": [-0.16, 0.88, 4.0, 5.4, 6.4], "bonds_at_the_saddle": "C–H 1.34 Å", "log10_prefactor": 13.1}]}, "the_precursor_alone": {"about": "One dose and purge of the precursor on the clean face at 400 °C, in rev-vdW-DF2's simulation.", "gases_given_off_less_taken_up_per_nm2": {"H2(g)": 8.4, "CO(g)": 1.9, "Ir(C2H4)2(acac)(g)": -1.4, "H2O(g)": 0.4, "C2H4(g)": 0.35, "C2H2(g)": 0.34, "CO2(g)": 0.26}, "left_on_each_nm2": {"C*": 4.3, "CHC*": 1.7, "C2*": 0.75}, "doubt": "For its gases to leave at 400 °C, the model's crowding has to weaken their binding: C2H2's by at least 1.2 eV. On a real face they may stay, or react in another way.", "one_of_its_routes": "Ir(C2H4)2(acac)(g) → Ir(s) + 2 CO(g) + 13/2 H2(g) + 2 CHC* + 3 C*", "steps": [{"step": "Ir(C2H4)2(acac)(g) → Ir(C2H4)2(acac)*", "values": "as above"}, {"step": "Ir(C2H4)2(acac)* → Ir(CH2CH)(C2H4)(acac)* + H*, with no saddle by assumption", "values": "as above"}, {"step": "Ir(CH2CH)(C2H4)(acac)* → Ir(CH2CH)(acac)* + C2H4*", "values": "as above"}, {"step": "Ir(CH2CH)(acac)* → Ir(acac)* + CH2CH*", "values": "as above"}, {"step": "Ir(acac)* → Ir(CH3C(O)CHC(CH2)O)* + H*", "values": "as above"}, {"step": "Ir(CH3C(O)CHC(CH2)O)* → Ir* + CH3C(O)CHC(CH2)O*", "values": "as above"}, {"step": "CH3C(O)CHC(CH2)O* → CH2C(O)CHC(CH2)O* + H*", "values": "as above"}, {"step": "CH2C(O)CHC(CH2)O* → CH2C(O)CHC(CH)O* + H*", "values": "as above"}, {"step": "CH2C(O)CHC(CH)O* → CHC(O)CHC(CH)O* + H*", "values": "as above"}, {"step": "CHC(O)CHC(CH)O* → CHC(O)CC(CH)O* + H*", "values": "as above"}, {"step": "CHC(O)CC(CH)O* → CHC(O)CCO* + CH*", "values": "as above"}, {"step": "CHC(O)CCO* → CHC(C)O* + CO*", "values": "as above"}, {"step": "CHC(C)O* → CCO* + CH*", "values": "as above"}, {"step": "C2H4* → CH2CH* + H*", "values": "as above"}, {"step": "CH2CH* → C2H2* + H*", "times": "2", "values": "as above"}, {"step": "CCO* → CO* + C*", "values": "as above"}, {"step": "C2H2* → CHC* + H*", "times": "2", "rev-vdW-DF2": [0.21, 0.94, 4.5, 6.1, 7.2], "r²SCAN+rVV10": [0.11, 0.92, 4.7, 6.2, 7.3], "optB88-vdW": [0.27, 1.0, 3.9, 5.6, 6.8], "RPBE": [0.26, 0.98, 4.1, 5.7, 6.9], "bonds_at_the_saddle": "C–H 1.47 Å", "log10_prefactor": 14.3}, {"step": "CO* → CO(g)", "times": "2", "values": "as above"}, {"step": "CH* → C* + H*", "times": "2", "values": "as above"}, {"step": "2 H* → H2*, with no saddle by assumption", "times": "13/2", "values": "as above"}, {"step": "H2* → H2(g)", "times": "13/2", "values": "as above"}, {"step": "Ir* → Ir(s)", "values": "as above"}]}, "by_thermodynamics": {"about": "Each reactant's most favourable overall reaction by itself or with the film, whatever its rate, among the calculated solids and this network's gases, by rev-vdW-DF2's free energy at 300 °C.", "Ir(C2H4)2(acac)": {"reaction": "Ir(C2H4)2(acac)(g) → Ir(s) + 17/4 C(s) + CO2(g) + 15/4 CH4(g)", "electronic energy, and free energy at 200, 300 and 400 °C with each gas at 1 bar, in eV": {"rev-vdW-DF2": [-4.35, -6.82, -7.28, -7.73], "r²SCAN+rVV10": [-4.37, -6.84, -7.31, -7.76], "optB88-vdW": [-4.28, -6.75, -7.21, -7.66], "RPBE": [-4.21, -6.68, -7.14, -7.59]}, "agreement": "The functionals agree on the sign at 300 °C, where they differ by up to 0.17 eV, or 2% of its mean size."}, "SiH4": {"reaction": "3 Ir(s) + SiH4(g) → Ir3Si(s) + 2 H2(g)", "electronic energy, and free energy at 200, 300 and 400 °C with each gas at 1 bar, in eV": {"rev-vdW-DF2": [-1.64, -2.15, -2.25, -2.35], "r²SCAN+rVV10": [-1.76, -2.28, -2.37, -2.47], "optB88-vdW": [-1.45, -1.97, -2.06, -2.16], "RPBE": [-1.46, -1.98, -2.08, -2.18]}, "agreement": "The functionals agree on the sign at 300 °C, where they differ by up to 0.31 eV, or 14% of its mean size."}}, "decomposition_in_the_gas": {"method": "Single points in Gaussian bases in our DFT code, on PBE0-D3(BJ) structures, for the single steps that a search with the learned potential OrbMol-v2 found likeliest. Saddles have transition-state theory's rates, and bonds that break without one a ceiling, from rejoining at every collision. The rates are for 10 Pa of the vapour in 100 Pa of N2, and are forward ones alone, so less is lost where the products rejoin. Surfaces, chains and routes of several steps aren't counted, and can be far faster. Against 5 measured rates of silanes' and aluminium alkyls' eliminations at high pressure, the rates were off by a mean factor of 18.1 in ωB97M-V, 19.8 in PBE0-D3(BJ) and 86.0 in r²SCAN-D4. As free-energy barriers, in ωB97M-V, 8 differences between them of over 0.2 eV (0.68 on average) were 29% off, and 100% had the right sign. So ωB97M-V missed our pass mark (tenfold, with differences under 50% off and 85% right in sign). No transition metal's rate was checked, nor the slowing at low pressure. These rates aren't in the simulation.", "Ir(C2H4)2(acac)": {"no_result": "It isn't given here."}, "SiH4": {"fastest_at_400_°C": "SiH4 → SiH2 + H2", "doubts": ["This molecule is one of the check's. At 837 °C and high pressure, ωB97M-V's rate for single molecules is 7.4 times too slow."], "log10 of the calculated channels' forward rate per second at 200, 300 and 400 °C": {"ωB97M-V": [-13.9, -9.4, -6.3], "PBE0-D3(BJ)": [-14.8, -10.2, -6.9], "r²SCAN-D4": [-15.2, -10.5, -7.2], "ωB97M(2)": [-14.9, -10.2, -7.0], "CCSD(T)": [-14.4, -9.8, -6.7]}}}}, "simulated_growth": {"about": "Simulated every 25 °C. Growth is the metal's atoms a nm² in the last cycle, and counts from 0.15. It's unlimited, as in chemical vapour deposition, if it's over 30 or if a dose of the precursor by itself still deposits over a quarter as much after 200 to 1,900 s of it, on the shared steps, which lack any traps or routes that this cycle's add. That deposit may then still be changing, by tenfold or more. What one reactant deposits otherwise is named at about that share, and etching is a net loss of the metal. Such rates assume an endless supply of gas. Self-limited growth needn't be saturated, since the cycle may clear the residues that stop a reactant by itself. A window is where growth is self-limited, the metal's share of the deposit is within 9 at.% of the film's, the precursor doesn't go on depositing with its residues, and no foreign solid is named. One is named only if it's favoured at the end of every dose (in unlimited growth, of the precursor's), among the elements and the incomplete set of compounds, nearly all binary, that were calculated. The face also has to hold over one atom a nm² of each of its foreign elements, even if only in whole ligands, so a solid may be favoured within a window too. Of several, the one that gains most for each of its atoms is named, though another may be more stable. All four functionals put every checked deposition from a halide, a carbonyl or RuO4 too far uphill, by about half of its enthalpy's mean size, so a lack of growth, or etching, may be false even where they agree.", "doubt": "As the precursor lands, a ligand already lets go of much of its hold on the metal, so its binding includes that, and its first barriers aren't those of the whole molecule. Whether a search finds such a form is partly chance, and can make similar precursors' binding differ by over 2 eV. The precursor's carbon has no sink in the model's main runs, so any that stays shuts the face, and limits the growth by assumption. A lack of deposition by the precursor alone, or a window's upper end, is therefore no sign that it's stable. In the other limit, if its carbon can also become graphite with no barrier, which may be too easy, the precursor alone first goes on depositing at 175 °C in rev-vdW-DF2. Only bare C atoms and chains become graphite, so any other fragments can jam the face, and delay that by over 100 K.", "rev-vdW-DF2": {"outcomes": {"50 to 75 °C": "no growth of Ir, with solid SiO2 favoured", "100 to 650 °C": "no growth of Ir, with solid Si favoured"}, "°C": [100, 150, 200, 250, 300, 350, 400], "Ir in a cycle": [0, 0, 0, 0, 0, 0, 0], "Ir from the precursor alone, with no sink for its carbon": [0, 0, 0, 0, 0, 0, 0], "Ir from the precursor alone, if its residues can form solids, and its carbon graphite, with no barrier": [0, 0.046, 5.9, 26, 160, 2000, 14000], "C left in broken ligands by its first dose": [13, 13, 12, 10, 10, 10, 9.3], "at_400_°C_where_the_cycles_give_no_growth": {"left_on_each_nm2": {"Si*": 18, "C*": 5.8, "C2*": 0.95}}}, "r²SCAN+rVV10": {"outcomes": {"50 to 150 °C": "no growth of Ir, with solid SiO2 favoured", "175 to 650 °C": "no growth of Ir, with solid Si favoured"}, "°C": [100, 150, 200, 250, 300, 350, 400], "Ir in a cycle": [0, 0, 0, 0, 0, 0, 0], "Ir from the precursor alone, with no sink for its carbon": [0, 0, 0, 0, 0, 0, 0], "Ir from the precursor alone, if its residues can form solids, and its carbon graphite, with no barrier": [0, 0.044, 0.81, 10, 25, 170, 2200], "C left in broken ligands by its first dose": [14, 14, 14, 12, 10, 10, 10], "at_400_°C_where_the_cycles_give_no_growth": {"left_on_each_nm2": {"Si*": 18, "C*": 5.0, "C2*": 0.97, "CHC*": 0.79}}}, "optB88-vdW": {"outcomes": {"50 to 75 °C": "no growth of Ir, with solid SiO2 favoured", "100 to 650 °C": "no growth of Ir, with solid Si favoured"}, "°C": [100, 150, 200, 250, 300, 350, 400], "Ir in a cycle": [0, 0, 0, 0, 0, 0, 0], "Ir from the precursor alone, with no sink for its carbon": [0, 0, 0, 0, 0, 0, 0], "Ir from the precursor alone, if its residues can form solids, and its carbon graphite, with no barrier": [0, 0.019, 5.1, 14, 26, 250, 2800], "C left in broken ligands by its first dose": [12, 12, 11, 11, 11, 11, 9.0], "at_400_°C_where_the_cycles_give_no_growth": {"left_on_each_nm2": {"Si*": 18, "C*": 5.8, "C2*": 0.97}, "most_limiting_step": "Ir(C2H4)2(acac)* → Ir(CH3C(O)CHC(CH2)O)(C2H4)2* + H*, in the dose and purge of Ir(C2H4)2(acac). Its barrier on the bare face is 0.69 eV. Made ten times faster both ways, it raises the growth a few cycles later from 5.7e-08 to 5.2e-07, the most of 25 tried that pile up no residue. Over the last 20 of 200 more cycles the mean growth is 6.3e-07 with that haste, and 6.8e-08 without."}}, "RPBE": {"outcomes": {"50 to 75 °C": "no growth of Ir, with solid SiO2 favoured", "100 to 650 °C": "no growth of Ir, with solid Si favoured"}, "°C": [100, 150, 200, 250, 300, 350, 400], "Ir in a cycle": [0, 0, 0, 0, 0, 0, 0], "Ir from the precursor alone, with no sink for its carbon": [0, 0, 0, 0, 0, 0, 0], "Ir from the precursor alone, if its residues can form solids, and its carbon graphite, with no barrier": [0, 0.02, 0.11, 0.076, 0.051, 0.039, 0.033], "C left in broken ligands by its first dose": [8.3, 7.5, 7.1, 6.2, 5.0, 3.8, 3.6], "at_400_°C_where_the_cycles_give_no_growth": {"left_on_each_nm2": {"Si*": 17, "C*": 6.7}, "most_limiting_step": "The face is still slowly filling with C, of which the doses remove less than they bring."}}, "rev-vdW-DF2, if every adsorbate crowds every other": {"50 to 75 °C": "no growth of Ir, with solid SiO2 favoured", "100 to 225 °C": "no growth of Ir, with solid C favoured", "250 to 500 °C": "no growth of Ir, with solid IrSi favoured", "525 to 550 °C": "no growth of Ir, with solid Ir4Si5 favoured", "575 to 600 °C": "no growth of Ir, with solid IrSi favoured", "625 °C": "no growth of Ir, with solid Ir3Si4 favoured", "650 °C": "no growth of Ir, with solid Ir4Si5 favoured"}}, "one_simulated_cycle": {"about": "Cycle 100 of rev-vdW-DF2's simulation at 400 °C, on each nm². Only the largest amounts are given.", "doses": [{"dose": "Ir(C2H4)2(acac)", "gases_given_off_less_taken_up": {}, "left_after_its_purge": {"Si*": 18, "C*": 5.8, "C2*": 0.95}}, {"dose": "SiH4", "gases_given_off_less_taken_up": {}, "left_after_its_purge": {"Si*": 18, "C*": 5.8, "C2*": 0.95}}]}, "simulated_window_up_to_400_°C": {"rev-vdW-DF2": "none", "r²SCAN+rVV10": "none", "optB88-vdW": "none", "RPBE": "none", "agreement": "No functional has one.", "rev-vdW-DF2, if every adsorbate crowds every other": "none", "rev-vdW-DF2, if the steps whose tops weren't found have no barrier": "none"}}